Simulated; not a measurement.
{"formula": "P2S3", "space_group": "Pmn2_1", "property": "phonon spectrum", "method": {"name": "harmonic phonons by finite displacements in r²SCAN+rVV10", "program": "The DFT code for the forces and phonopy 4.13 for the interpolation, with our own scripts for the force constants and sums", "known_error": "In our tests of r²SCAN on insulators without moments, the highest optical frequency at Γ, without any longitudinal shift, was typically 1.3% from the measured one (91 crystals) and the entropy at 298 K 1.2% (62), with nine in ten within about 6 and 4%, but one soft polar mode was 30% too low."}, "notes": ["The force constants are from frozen waves at 8 distinct wavevectors, on a superlattice that is at least 8 Å across.", "The LO–TO splitting is from Born charges and ε∞ found by perturbation theory with r²SCAN.", "The optical frequencies at Γ are without the shift of the longitudinal modes.", "The sums over the modes are given whether or not the crystal survives to each temperature, and leave out anharmonicity and thermal expansion.", "An instability between the calculated wavevectors could be missed, as could a weak one to a uniform strain.", "The Debye temperature is that of a Debye spectrum with the same mean frequency, and can lie far from the usual one, which rests on the sound waves.", "The dispersion's lines are in the reciprocal axes of the conventional cell, and run from Γ up to the wave that doubles the primitive cell. A point with * is interpolated, which is least sure for the lowest branches, and can make a real mode imaginary. At ζ = 0 the longitudinal modes have their shift for that direction. On a superlattice under 10 Å across, a low mode with * can be off by half or more, as one was in our test of HfVGe.", "Wavevectors q are in the reciprocal axes of the conventional cell.", "The remaining notes are on the crystal's structure and ground state.", "The gap in r²SCAN+rVV10 is typically 20 to 30% too narrow, by our tests."], "caution": "Some of these results are doubtful; see the notes after them.", "structure": {"cell": {"a": 10.699, "b": 5.223, "c": 4.431}, "sites": [["P", "4b", 0.1432, 0.111, 0], ["S", "2a", 0, 0.9267, 0.2609], ["S", "4b", 0.2206, 0.7659, 0.8168]], "relaxed_in": "r²SCAN+rVV10", "starting_structure": "a calculated one from the Alexandria database"}, "values": {"has_imaginary_modes": null, "highest_frequency_cm-1": 513, "optical_frequencies_at_gamma_cm-1": [60, 62, 79, 135, 144, 149, 149, 182, 199, 201, 220, 249, 249, 269, 278, 368, 386, 391, 414, 422, 423, 437, 444, 460, 477, 486, 510], "highest_longitudinal_frequency_at_gamma_cm-1": 513, "frequencies_at_zone_boundary_cm-1": {"q = (0, 1/2, 0)": [13, 28, 52, 67, 86, 103, 138, 139, 150, 151, 181, 196, 196, 215, 244, 255, 265, 282, 369, 386, 394, 405, 421, 422, 429, 439, 459, 477, 487, 510], "q = (1/2, 0, 0)": [18, 18, 53, 53, 104, 104, 105, 105, 154, 154, 171, 171, 228, 228, 253, 253, 271, 271, 378, 378, 416, 416, 429, 429, 443, 443, 465, 465, 501, 501], "q = (1/2, 0, 1/2)": [48, 48, 79, 79, 100, 100, 124, 124, 160, 160, 173, 173, 178, 178, 252, 252, 290, 290, 386, 386, 412, 412, 435, 435, 450, 450, 454, 454, 491, 491], "q = (1/2, 1/2, 1/2)": [50, 50, 82, 82, 104, 104, 122, 122, 162, 162, 175, 175, 179, 179, 259, 259, 294, 294, 385, 385, 410, 410, 430, 430, 448, 448, 454, 454, 492, 492], "q = (1/2, 1/2, 0)": [55, 55, 63, 63, 105, 105, 116, 116, 152, 152, 170, 170, 222, 222, 250, 250, 273, 273, 380, 380, 403, 403, 423, 423, 433, 433, 465, 465, 502, 502], "q = (0, 0, 1/2)": [62, 62, 95, 95, 112, 112, 125, 125, 129, 129, 163, 163, 183, 183, 270, 270, 280, 280, 383, 383, 418, 418, 430, 430, 451, 451, 454, 454, 492, 492], "q = (0, 1/2, 1/2)": [66, 66, 95, 95, 115, 115, 127, 127, 128, 128, 168, 168, 184, 184, 277, 277, 283, 283, 383, 383, 416, 416, 426, 426, 449, 449, 453, 453, 493, 493]}, "dispersion_cm-1": {"(ζ, 0, 0)": {"ζ = 0": [0, 0, 0, 60, 62, 79, 135, 144, 149, 149, 182, 199, 201, 224, 249, 249, 270, 278, 368, 391, 413, 414, 423, 437, 442, 444, 460, 477, 486, 510], "ζ = 1/4*": [6, 27, 37, 56, 72, 84, 123, 137, 150, 157, 171, 179, 224, 225, 244, 260, 265, 277, 371, 386, 415, 415, 424, 435, 442, 444, 461, 472, 493, 508], "ζ = 1/2": [18, 18, 53, 53, 104, 104, 105, 105, 154, 154, 171, 171, 228, 228, 253, 253, 271, 271, 378, 378, 416, 416, 429, 429, 443, 443, 465, 465, 501, 501]}, "(0, ζ, 0)": {"ζ = 0": [0, 0, 0, 60, 62, 79, 135, 144, 149, 149, 182, 199, 201, 220, 249, 249, 269, 278, 368, 386, 391, 414, 422, 423, 437, 444, 460, 477, 486, 513], "ζ = 1/4*": [7, 21, 48, 56, 81, 85, 136, 141, 149, 151, 181, 198, 199, 217, 247, 251, 268, 280, 369, 386, 393, 410, 422, 422, 432, 442, 460, 477, 486, 512], "ζ = 1/2": [13, 28, 52, 67, 86, 103, 138, 139, 150, 151, 181, 196, 196, 215, 244, 255, 265, 282, 369, 386, 394, 405, 421, 422, 429, 439, 459, 477, 487, 510]}, "(0, 0, ζ)": {"ζ = 0": [0, 0, 0, 60, 62, 79, 135, 144, 149, 154, 183, 199, 201, 220, 249, 249, 269, 278, 368, 386, 412, 414, 422, 435, 437, 444, 460, 477, 486, 510], "ζ = 1/4*": [36, 55, 56, 82, 84, 88, 129, 136, 140, 142, 180, 181, 195, 198, 257, 265, 278, 278, 376, 384, 417, 420, 421, 436, 437, 440, 459, 477, 481, 505], "ζ = 1/2": [62, 62, 95, 95, 112, 112, 125, 125, 129, 129, 163, 163, 183, 183, 270, 270, 280, 280, 383, 383, 418, 418, 430, 430, 451, 451, 454, 454, 492, 492]}}, "density_of_states": {"bin_width_cm-1": 40, "percent_of_modes": [2, 9, 10, 11, 10, 3, 10, 4, 0, 7, 17, 9, 7]}, "mean_frequency_cm-1": 268, "mean_frequency_by_element_cm-1": {"P": 302, "S": 245}, "debye_temperature_of_the_mean_frequency_K": 514, "widest_gap_cm-1": 74, "branch_groups": [{"branches": 14, "range_cm-1": [0, 229], "kinetic_energy_percent": {"S": 70, "P": 30}}, {"branches": 4, "range_cm-1": [242, 294], "kinetic_energy_percent": {"S": 57, "P": 43}}, {"branches": 12, "range_cm-1": [368, 513], "kinetic_energy_percent": {"P": 51, "S": 49}}], "zero_point_energy_meV_per_atom": 49.8, "vibrational_free_energy_meV_per_atom": {"50 K": 49, "100 K": 46, "200 K": 32, "298 K": 9, "600 K": -100, "1000 K": -302}, "vibrational_entropy_J_per_K_mol_atoms": {"50 K": 3.1, "100 K": 8.4, "200 K": 18.4, "298 K": 26.2, "600 K": 42.1, "1000 K": 54.5}, "isochoric_heat_capacity_J_per_K_mol_atoms": {"50 K": 5.1, "100 K": 10.7, "200 K": 17.9, "298 K": 21.1, "600 K": 23.9, "1000 K": 24.5}, "isochoric_specific_heat_at_298_K_J_per_g_K": 0.668, "mean_on_site_force_constant_N_per_m": {"P": 210, "S": 154}, "rms_displacement_along_one_axis_at_298_K_Å": null, "rms_displacement_along_one_axis_at_0_K_Å": null, "rms_displacement_by_axis_at_298_K_Å": null}, "ground_state": {"method": "r²SCAN+rVV10", "program": "dft", "energy_above_hull_meV_per_atom": 43, "magnetic_order": "none"}, "notes_on_the_results": {"notes": ["The mode of 13 cm⁻¹ at q = (0, 1/2, 0) is within the calculation's noise of zero, and so might be imaginary.", "The zone's boundary is listed only where a wave doubles the cell. The softest mode there has 60% of its kinetic energy on S and 40% on P, and moves the atoms mostly along a.", "A mode at Γ or on the zone's boundary is too soft, beside the calculation's noise, to be sure of its frequency or that it's real, so the displacements are unsettled and may be far off, and the sums at 50 to 200 K are less sure than the rest.", "The remaining notes are on the crystal's structure and ground state.", "Another structure of this formula, one from the Materials Project in space group P2_1/c, made of separate P₄S₆ molecules, lies 33 meV per atom below the crystal."]}, "run_times": {"this_property": ["r²SCAN+rVV10 single point (10 atoms, 128 k-points): 25 s on 4 vCPUs (Intel Xeon).", "r²SCAN+rVV10 single point, 72 runs: from 7 s (10 atoms, 128 k-points) to 27 s (20 atoms, 64 k-points) on 16 vCPUs, summing to 14 min.", "r²SCAN DFPT permittivity and Born charges with their ground state (10 atoms, 60 k-points, further k-points of its own for the field's response): 13 s on 16 vCPUs (AMD EPYC).", "phonopy, phonon spectrum and thermal properties from given force constants (10 atoms): 2 s on 4 vCPUs (AMD EPYC).", "phonopy, phonon density of states from given force constants (10 atoms): 2 s on 4 vCPUs (AMD EPYC).", "phonopy, phonon dispersion from given force constants (10 atoms): 1 s on 4 vCPUs (AMD EPYC).", "Together these used 3.9 vCPU-hours."]}}